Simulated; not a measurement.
{"formula": "Sb2Te3", "space_group": "R-3m", "property": "point defect", "of": {"defect": "Sb vacancy"}, "method": {"name": "r²SCAN+rVV10 supercell at one k-point, searched from several starting structures in PBEsol, corrected for its size, and set against HSE06's band edges, with the energies of the states that are stable or nearly so from a larger supercell of 95 atoms", "program": "VASP 6.6.1, with our DFT code for the band edges and the permittivity, and pydefect 0.10.1 for the correction", "known_error": "This sort of defect wasn't checked systematically, but donors' levels deeper than 0.1 eV were 0.4 eV from measured ones on average, and anion vacancies' 0.6 eV; formation energies were 0.5 eV off for Schottky and Frenkel pairs, nearly all in halides, and a like calculation of neutral oxygen vacancies was 0.8 eV off; those tests had no larger supercell."}, "notes": ["At a charge of −1 or above, the vacancy's holes can bond the anions around it in many ways. So further starting structures brought those anions together, or moved one towards the empty site. The most promising new structures, if any, were also relaxed in r²SCAN+rVV10, and count where it finds them clearly lower. A still lower one isn't ruled out.", "Only the nearest neighbours are listed, so longer bonds may be left out.", "The remaining notes are on the crystal's structure and ground state.", "The ground state's two gaps alone don't show whether spin–orbit coupling has inverted the bands.", "Without spin–orbit coupling, a narrow gap in r²SCAN+rVV10 of a compound of Sb, Te, Hg or Tl can be too wide as well as too narrow.", "With spin–orbit coupling a gap in r²SCAN+rVV10 is usually too narrow, unless the bands are inverted, so it needn't be nearer the real one than the gap without."], "caution": "Some of these results are doubtful; see the notes after them.", "structure": {"cell": {"a": 4.284, "c": 30.999}, "sites": [["Sb", "6c", 0, 0, 0.3971], ["Te", "3a", 0, 0, 0], ["Te", "6c", 0, 0, 0.2148]], "relaxed_in": "r²SCAN+rVV10", "starting_structure": "a measured one from the Crystallography Open Database"}, "values": {"host_band_gap_eV": 0.43, "stable_charges": [0, -1, -2, -3], "transition_levels": [{"charges": "0/-1", "above_valence_band_eV": 0.0, "below_conduction_band_eV": 0.43, "kind": "shallow acceptor"}, {"charges": "-1/-2", "above_valence_band_eV": 0.0, "below_conduction_band_eV": 0.43, "kind": "shallow acceptor"}, {"charges": "-2/-3", "above_valence_band_eV": 0.01, "below_conduction_band_eV": 0.43, "kind": "shallow acceptor"}], "formation_energy_with_fermi_level_at_valence_band_top_eV": {"0": 0.35, "-1": 0.35, "-2": 0.35, "-3": 0.36}, "formation_energy_with_fermi_level_in_mid_gap_eV": -0.29, "growth_for_these_energies": {"favours_the_defect": "most", "chemical_potentials_from_elements_at_0_K_eV": {"Sb": -0.33}, "in_equilibrium_with": ["elemental Te"]}, "opposite_growth": {"chemical_potentials_from_elements_at_0_K_eV": {"Sb": 0.0}, "in_equilibrium_with": ["elemental Sb"], "adds_to_formation_energy_eV": 0.33}}, "ground_state": {"method": "r²SCAN+rVV10", "program": "our DFT code", "energy_above_hull_meV_per_atom": 0, "magnetic_order": "none"}, "notes_on_the_results": {"notes": ["Charges from +1 to −3 were calculated, in a supercell of 50 atoms whose images lie 11.3 Å apart. There, at one mean-value k-point, away from Γ, VASP relaxed 23 defect structures with PBEsol, and then, with r²SCAN+rVV10, the best at each charge that the defect held. A relaxation stops, often at its first step in the second functional, once it is predicted to gain under 4 meV more in the first or 8 meV in the second, and that gain is counted. One that runs out of steps may have up to 50 meV left. The size correction (after Kumagai and Oba) uses a static permittivity of 26 to over 200 by axis, from our DFT code's perturbation theory with r²SCAN. That functional gives this crystal a direct gap of only 0.31 eV, so the permittivity is a rough one, from a coarse k-mesh that avoids the points of high symmetry.", "Aligned by the mean electrostatic potential, HSE06's valence-band top lies 0.12 eV below r²SCAN+rVV10's, and its conduction-band bottom 0.04 eV above r²SCAN+rVV10's, whose gap is 0.28 eV with the supercell's settings. These values leave out spin–orbit coupling, which narrows the ground state's gap by 0.20 eV. Unless it is said below, a deep level stays put while those edges move, so its depth changes by that edge's shift.", "With r²SCAN+rVV10, VASP also relaxed the states that are stable or nearly so in a larger supercell, of 95 atoms whose images lie 14.9 Å apart, and corrected them likewise. That changed their energies by +0.09 eV at −3. The results include those changes, while the structures and any other state's energy are the first cell's. Counting from the valence-band top, the first cell alone gave (0/−1) shallow, under 0.01 eV from the valence-band top by a hydrogen-like model; (−1/−2) shallow, under 0.01 eV from the valence-band top by a hydrogen-like model; (−2/−3) shallow, under 0.01 eV from the valence-band top by a hydrogen-like model.", "The level (0/−1) is shallow: no deeper state of its hole was found by a search that began in PBEsol, and a hydrogen-like model with a calculated band mass of 0.14 free-electron masses binds it by under 0.01 eV. The level (−1/−2) is shallow: no deeper state of its hole was found by a search that began in PBEsol, and a hydrogen-like model with a calculated band mass of 0.14 free-electron masses binds it by under 0.01 eV. The level (−2/−3) is shallow: no deeper state of its hole was found by a search that began in PBEsol, and a hydrogen-like model with a calculated band mass of 0.14 free-electron masses binds it by under 0.01 eV.", "At a charge of −3, its 6 nearest Te (at first 3.00 to 3.17 Å away) move about 0.05 Å inwards.", "At a charge of −1 it or the atoms near it can rearrange, but the best such structure that was found misses being stable by 0.78 eV where it comes nearest: one Te atom nearby moves 1.3 Å towards the site, and then has 1 Te at 2.83 Å and 1 Sb at 3.00 Å.", "With the Fermi level at the valence-band top, the formation energy is 1.13 eV at a charge of +1. By these runs that charge is never stable, and in a larger cell the defect may not keep it.", "With the Fermi level less than 0.31 eV below the conduction-band bottom its energy is below zero, so it would form until it had pushed the Fermi level back.", "The remaining notes are on the crystal's structure and ground state.", "Learned potentials relaxed some other structures of this formula and put them higher, and DFT didn't calculate them, so one may still be lower."]}, "run_times": {"this_property": ["Our DFT code, r²SCAN single point, 2 runs (5 atoms): 3 s (64 k-points) and 5 s (338 k-points) on 4 vCPUs (AMD EPYC 9R45).", "Our DFT code, r²SCAN single point with band energies (5 atoms, 169 k-points, bands at 88 k-points): 3 s on 16 vCPUs (Intel Xeon).", "Our DFT code, r²SCAN single point with band energies, 4 runs (5 atoms): from 3 s (121 k-points, bands at 4 k-points) to 5 s (169 k-points, bands at 23 k-points) on 4 vCPUs, summing to 16 s.", "Our DFT code, HSE06 single point with band energies (5 atoms, 100 k-points, bands at 8 k-points): 64 s on 16 vCPUs (AMD EPYC).", "Our DFT code, r²SCAN DFPT permittivity and Born charges with their ground state (5 atoms, 50 k-points): 73 s on 4 vCPUs (AMD EPYC).", "Our DFT code, r²SCAN DFPT Γ-point phonons with their ground state (5 atoms, 50 k-points): 2.5 min on 4 vCPUs (AMD EPYC).", "pydefect, finite-size charge corrections, 25 runs: 2 to 4 s each on 4 vCPUs, summing to 64 s.", "Its runs, timed or not, include those on the perfect crystal, and any on an element, but not those behind its hull of competing phases."]}}